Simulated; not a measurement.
{"formula": "Sm2CoScO6", "space_group": "P2_1/c", "property": "point defect", "of": {"defect": "Zr on Sc's site"}, "method": {"name": "DD-RSH-CAM supercell at one k-point, with the atoms held where r²SCAN left them after a search in PBEsol, and corrected for its size", "program": "VASP 6.6.1, with our DFT code for the band gap and the permittivities, and pydefect 0.10.1 for the correction", "known_error": "Seventeen donors' levels were 0.19 eV from measured ones on average, but the six deeper than 0.1 eV were 0.4 off and the worst 1.7."}, "notes": ["Charges from +1 to −1 were calculated, in a supercell of 80 atoms whose images lie 10.8 Å apart. There, at one mean-value k-point, away from Γ, VASP relaxed ten defect structures with PBEsol, and then, with r²SCAN, the best at each charge that the defect held. A relaxation stops, often at its first step in the second functional, once it is predicted to gain under 4 meV more in the first or 8 meV in the second, and that gain is counted. One that runs out of steps may have up to 50 meV left. The size correction (after Kumagai and Oba) uses a static permittivity of 17.7 to 19.8 by axis.", "The host's Co may turn high-spin beside a defect, which wasn't sought, so lower states may have been missed.", "The remaining notes are on the crystal's structure and ground state.", "Sm is calculated as trivalent, with its 4f electrons held in the core, so their moment and levels are left out. Its PAW file is pslibrary's, regenerated with an added f projector that was set by agreement with VASP.", "Sm's empty 4f level may really lie below the conduction band, and narrow the gap.", "The gap in r²SCAN is usually too narrow, unless a real 4f level lies inside it."], "caution": "Some of these results are doubtful; see the notes after them.", "structure": {"cell": {"a": 5.378, "b": 5.567, "c": 9.348, "beta": 124.58}, "sites": [["Sm", "4e", 0.2346, 0.0569, 0.7495], ["Co", "2a", 0, 0, 0], ["Sc", "2d", 0.5, 0, 0.5], ["O", "4e", 0.143, 0.2135, 0.4504], ["O", "4e", 0.2396, 0.6965, 0.4523], ["O", "4e", 0.3322, 0.0264, 0.2398]], "relaxed_in": "r²SCAN", "starting_structure": "a calculated one from the Alexandria database"}, "values": {"stable_charges": null, "transition_levels": null}, "ground_state": {"method": "r²SCAN", "program": "our DFT code", "energy_above_hull_meV_per_atom": 9, "magnetic_order_without_4f_moments": "none"}, "notes_on_the_results": {"notes": ["VASP then ran DD-RSH-CAM on two of the defect's structures and on the perfect cell, with the atoms held. Those are the states that were stable in r²SCAN or might become so, with any other spin that lay lowest in PBEsol but that neither of the two could hold, and the hybrid hasn't tested any other charge. The valence-band top is the perfect cell's highest level, moved by r²SCAN's step from its k-point to the true top, and the gap of 6.3 eV is DD-RSH-CAM's by our DFT code. The 4f electrons of Sm are held in the core, so any band edge, level or trapping that they would bring is left out. DD-RSH-CAM's share of exact exchange falls from 100% at short range to 19% at long range, which is the inverse of the crystal's electronic permittivity, and is half way between at 0.3 Å. Where a band edge is made of d levels whose shell isn't full, DD-RSH-CAM's gap can be far too wide: by 1 to 3 eV in the monoxides from MnO to NiO (Liu et al., 2020, J. Phys.: Condens. Matter 32, 015502). In our tests it is 0.7 eV too wide in TiO₂, whose shell is empty, and in LiCoO₂, whose cobalt has no moment, it is 6.5 eV where HSE06 gives 4.2.", "Its levels in DD-RSH-CAM aren't settled, since not every run finished soundly.", "Counting from the valence-band top, the study from r²SCAN's energies, in HSE06's gap of 4.3 eV, has (+1/0) at 3.35 eV. That puts (+1/0) 0.95 eV below HSE06's conduction-band bottom. Not all of that study's levels are settled.", "These further numbers aren't settled. DD-RSH-CAM has only a state at a charge of +1, and so no level."]}, "run_times": {"this_property": ["Our DFT code, r²SCAN DFPT permittivity and Born charges with their ground state (20 atoms, 72 k-points, 288-point k-mesh for the field's response in a reduced basis): 4.9 min on 16 vCPUs (Intel Xeon).", "Our DFT code, RPA@r²SCAN dielectric matrix at one q-point with its ground state (20 atoms, 2 k-points, 961 empty bands, 150 eV screening cutoff): 20 s on 16 vCPUs (Intel Xeon).", "Our DFT code, DD-RSH-CAM single point (20 atoms, 54 k-points): 3.1 min on 16 vCPUs (Intel Xeon).", "Our DFT code, DD-RSH-CAM's screened stand-in single point with band energies (20 atoms, 54 k-points, bands at 3 k-points): 2.7 min on 16 vCPUs (Intel Xeon).", "Our DFT code, r²SCAN single point (20 atoms, 36 k-points): 12 s on 4 vCPUs (Intel Xeon).", "Our DFT code, HSE06 single point with band energies (20 atoms, 54 k-points, bands at 3 k-points): 1.9 min on 16 vCPUs (AMD EPYC).", "Our DFT code, r²SCAN single point with band energies (20 atoms, 90 k-points, bands at 4 k-points): 24 s on 4 vCPUs (Intel Xeon).", "Our DFT code, r²SCAN DFPT Γ-point phonons, permittivity and Born charges with their ground state (20 atoms, 72 k-points, 288-point k-mesh for the field's response in a reduced basis): 17 min on 16 vCPUs (Intel Xeon).", "pydefect, finite-size charge corrections, 10 runs: 2 to 3 s each on 4 vCPUs (AMD EPYC), summing to 26 s.", "Its runs, timed or not, include those on the perfect crystal, and the semilocal search for the defect's structures."]}}